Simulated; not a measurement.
{"formula": "Ba2PdGaAl6", "space_group": "R-3m", "property": "plasma frequency and Fermi velocity", "method": {"name": "r²SCAN", "program": "The DFT code and BoltzTraP2 26.3.1", "known_error": "In our tests on 28 metals, its plasma frequencies missed the measured ones by 13% in the median and were mostly too high, most of all in the magnets Fe and FeSn, at 1.7 and 2.6 times the measured."}, "notes": ["BoltzTraP2 interpolated the bands from 1768 irreducible k-points. The sums over the Fermi surface are at 300 K, without spin–orbit coupling. The plasma frequency is Drude's, unscreened. All electrons are taken to have one mean free path λ, which isn't calculated. Correlations that make electrons heavier are left out."], "structure": {"cell": {"a": 6.621, "c": 18.742}, "sites": [["Ba", "6c", 0, 0, 0.2036], ["Pd", "3a", 0, 0, 0], ["Ga", "3b", 0, 0, 0.5], ["Al", "18h", 0.1313, 0.8687, 0.6215]], "relaxed_in": "r²SCAN", "starting_structure": "a calculated one from the Alexandria database"}, "values": {"plasma_frequency_eV": 3.59, "rms_fermi_velocity_1e5_m_per_s": 6.39, "resistivity_times_mean_free_path_1e-16_ohm_m2": 26.9, "lowest_plasma_frequency_eV": 3.2, "highest_plasma_frequency_eV": 4.27, "resistivity_times_mean_free_path_along_best_axis_1e-16_ohm_m2": 20.0, "resistivity_times_mean_free_path_along_worst_axis_1e-16_ohm_m2": 32.5}, "ground_state": {"method": "r²SCAN", "program": "dft", "energy_above_hull_meV_per_atom": 80, "magnetic_order": "none"}, "notes_on_the_results": {"notes": ["The plasma frequency is 3.20 eV in the ab plane and 4.27 along c, with a root mean square of 3.59. On their own k-mesh, these sums have 0.29 states per eV and atom at the Fermi level.", "The resistivity times λ is 32.5 × 10⁻¹⁶ Ω m² in the ab plane and 20.0 along c, with a harmonic mean of 26.9.", "The remaining notes are on the crystal's structure and ground state.", "The crystal's relaxation began in space group C2/m with 10 atoms in the primitive cell, and ended within 0.03 Å of the higher symmetry of space group R-3m."]}, "run_times": {"this_property": ["r²SCAN single point with band energies, 7 runs (10 atoms, 192 k-points): from 12 s (bands at 95 k-points) to 35 s (bands at 1,768 k-points) on 16 vCPUs (Intel Xeon), summing to 2.8 min.", "BoltzTraP2, band interpolation and Boltzmann transport, 4 runs (10 atoms): from 6 s (3 bands, 95 irreducible k-points) to 20 s (4 bands, 1,768 irreducible k-points) on 4 vCPUs (AMD EPYC), summing to 43 s.", "Together these used 47 vCPU-minutes."]}}